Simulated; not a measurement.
{"material": "amorphous Si₅₁Al₄₉ oxynitride with 29% N", "family": "silicate glasses and oxynitrides", "design": {"base": "Si", "second": "Al", "second_percent": 49, "third": null, "third_percent": 0, "fourth": null, "fourth_percent": 0, "nitrogen": 29}, "nominal_atomic_percent": {"Al": 19.35, "N": 17.55, "O": 42.97, "Si": 20.14}, "method": "One cell of this glass, which learned potentials quenched from the melt and DFT then relaxed. One cell's values scatter about the glass's. Springs kept the hot anions from pairing. So fast a quench leaves more disorder than a real glass has, and the composition may really crystallise or unmix. VASP then calculated the cells in r²SCAN+rVV10 at one k-point, without spin. A cell counts as relaxed if no force is over 0.15 eV/Å. A learned potential proposes how the ions follow a strain or a field, and directions in which it slides are pinned. That can leave one cell's modulus a fifth too high. The moduli are Voigt's averages, an upper bound. Neighbours are counted within 1.32 times the cation's usual distance to its three nearest anions, and their means are over the cations. The mean bond length averages each kind of bond's median. The formation energy is from the elements' crystals and molecules, whose runs had their own cutoff and k-meshes, with no correction. The electrons' responses are plain r²SCAN's. The spectrum is of independent electrons on a finer mesh, with the empty bands raised by HSE06's shift. Tauc's line is fitted where α is 30,000 to 200,000 per cm, and no gap is given where it ends well below the cells' lowest transitions. The index is at 633 nm, from ε∞ in a finite field, with that spectrum's dispersion.", "check_against_measurements": {"summary": "Against measurements on dense films and bulk glasses of oxides and oxynitrides, this method's mean error, and its root-mean-square error in a change, were: density 1% low and 5% (45 cases); Young's modulus 18% low and 21% (29 cases); index 1% high and 3% (34 cases); dielectric constant κ 3% low and 37% (76 cases); Tauc gap 13% low and 23% (31 cases, and 1 with no value). Over amorphous materials of all sorts, they were 1% high and 2% for 50 bond lengths, and 1% high and 13% for 53 coordination numbers. No formation energy or thermal conductivity was compared.", "properties": {"density": {"bar": "met", "least_change_taken_as_resolved": "12%"}, "Young's modulus": {"bar": "missed, with an error in a change of 21% (23% among films), against a bar of 11% and 64% for predicting no change", "least_change_taken_as_resolved": "26%"}, "refractive index": {"bar": "missed, with an error in a change of 4.1% among films, against a bar of 3.5% and 19% for predicting no change", "least_change_taken_as_resolved": "7%"}, "dielectric constant κ": {"bar": "missed, with an error in a change of 37% (45% among films), against a bar of 15% and 90% for predicting no change", "least_change_taken_as_resolved": "45%"}, "Tauc gap": {"bar": "missed, with an error in a change of 23%, against a bar of 9% and 39% for predicting no change", "least_change_taken_as_resolved": "26%"}, "mean bond length": {"bar": "missed, with an error in a change of 2.7% among films, against a bar of 2% and 22% for predicting no change", "least_change_taken_as_resolved": "4%"}, "mean coordination number": {"bar": "missed, with an error in a change of 13% (15% among films), against a bar of 10% and 69% for predicting no change", "least_change_taken_as_resolved": "17%"}}}, "atoms_in_the_cell": {"Al": 19, "N": 17, "O": 43, "Si": 20}, "density_g_per_cm3": 2.925, "youngs_modulus_gpa": 154.012, "mean_coordination": 4.256, "mean_bond_length_angstrom": 1.768, "formation_energy_ev_per_atom": -2.466, "bulk_modulus_gpa": 104.217, "shear_modulus_gpa": 61.423, "failures": [], "structure_from_the_learned_potential": {"cubic_cell_side_angstrom": 10.445, "positions_angstrom": {"Al": [[5.793, 8.142, 5.582], [5.781, 6.993, 8.582], [1.828, 1.614, 3.02], [8.052, 1.277, 4.027], [5.212, 1.248, 2.665], [2.55, 3.309, 0.103], [0.802, 4.277, 4.682], [8.373, 8.718, 7.602], [1.896, 1.191, 8.27], [9.782, 5.434, 7.543], [6.863, 1.163, 8.441], [10.055, 2.87, 1.963], [1.862, 4.302, 7.594], [8.459, 4.99, 2.498], [3.428, 9.098, 1.508], [9.617, 0.554, 9.511], [7.323, 9.343, 9.991], [6.208, 6.149, 3.644], [4.073, 5.565, 0.812]], "N": [[7.648, 8.176, 5.961], [1.286, 2.31, 1.35], [1.959, 10.22, 1.937], [10.09, 7.552, 7.86], [0.959, 0.241, 9.581], [10.374, 7.163, 5.148], [5.46, 6.135, 5.404], [4.449, 3.858, 4.513], [8.303, 10.332, 8.474], [6.348, 1.813, 3.968], [2.327, 5.049, 0.71], [3.521, 10.388, 7.955], [2.32, 5.72, 4.624], [1.763, 2.833, 4.384], [7.097, 2.802, 9.492], [6.647, 8.407, 1.083], [9.25, 1.387, 2.617]], "O": [[5.957, 7.979, 3.741], [0.974, 1.354, 6.815], [5.981, 10.392, 9.548], [7.249, 7.935, 8.851], [8.748, 10.083, 0.512], [5.674, 1.87, 1.157], [0.693, 6.459, 2.59], [8.094, 6.467, 3.745], [3.61, 1.614, 3.277], [1.89, 8.385, 3.829], [9.961, 9.157, 2.699], [5.297, 6.106, 2.085], [2.955, 7.393, 1.474], [4.877, 9.905, 2.458], [8.913, 3.853, 1.049], [6.084, 0.888, 6.915], [6.736, 3.711, 5.923], [7.536, 10.015, 3.011], [4.607, 7.866, 7.606], [8.344, 5.682, 6.258], [2.31, 7.889, 8.941], [2.106, 2.972, 8.76], [3.901, 9.44, 10.363], [10.186, 9.594, 6.224], [1.052, 5.588, 8.5], [4.841, 1.895, 9.032], [4.454, 3.885, 0.168], [2.088, 8.397, 6.54], [0.956, 0.344, 4.258], [6.236, 5.485, 7.923], [9.656, 2.274, 9.69], [8.961, 4.715, 8.87], [5.292, 6.471, 10.191], [3.362, 4.776, 6.858], [7.714, 5.945, 1.199], [9.914, 4.167, 3.352], [3.719, 1.599, 5.912], [9.111, 1.329, 5.388], [3.15, 1.334, 0.054], [0.412, 4.413, 6.446], [6.869, 4.427, 3.386], [0.532, 7.132, 0.16], [4.736, 9.54, 5.604]], "Si": [[4.62, 0.407, 6.538], [8.941, 10.297, 2.099], [0.077, 0.671, 5.711], [3.168, 8.639, 7.786], [1.591, 6.449, 1.22], [6.111, 3.38, 4.442], [1.008, 9.543, 3.164], [6.677, 5.231, 6.448], [1.657, 0.782, 0.544], [8.607, 3.485, 9.843], [4.34, 0.341, 9.556], [0.886, 7.121, 9.036], [3.38, 2.552, 4.657], [6.397, 6.762, 0.961], [0.476, 8.171, 6.459], [8.63, 7.02, 5.187], [6.274, 9.037, 2.562], [5.592, 2.733, 10.243], [3.809, 5.233, 5.369], [1.29, 6.88, 4.054]]}}, "structure_relaxed_by_dft": {"cubic_cell_side_angstrom": 10.433, "positions_angstrom": {"Al": [[5.793, 8.132, 5.568], [5.771, 6.98, 8.573], [1.837, 1.597, 3.013], [8.045, 1.272, 4.015], [5.211, 1.247, 2.66], [2.547, 3.308, 0.113], [0.8, 4.261, 4.669], [8.355, 8.72, 7.584], [1.895, 1.198, 8.267], [9.773, 5.425, 7.524], [6.854, 1.173, 8.44], [10.051, 2.866, 1.967], [1.857, 4.296, 7.587], [8.454, 4.984, 2.497], [3.43, 9.082, 1.512], [9.607, 0.555, 9.489], [7.323, 9.336, 9.976], [6.208, 6.136, 3.631], [4.042, 5.581, 0.816]], "N": [[7.64, 8.171, 5.949], [1.29, 2.305, 1.345], [1.958, 10.207, 1.935], [10.063, 7.549, 7.855], [0.957, 0.227, 9.564], [10.369, 7.156, 5.15], [5.46, 6.127, 5.402], [4.447, 3.853, 4.509], [8.289, 10.325, 8.459], [6.336, 1.8, 3.975], [2.304, 5.039, 0.718], [3.519, 10.374, 7.951], [2.321, 5.705, 4.61], [1.763, 2.82, 4.372], [7.092, 2.811, 9.486], [6.649, 8.393, 1.078], [9.243, 1.38, 2.604]], "O": [[5.959, 7.966, 3.732], [0.988, 1.35, 6.808], [5.978, 10.392, 9.56], [7.231, 7.933, 8.835], [8.746, 10.07, 0.505], [5.658, 1.873, 1.152], [0.682, 6.467, 2.598], [8.091, 6.458, 3.733], [3.614, 1.604, 3.273], [1.907, 8.377, 3.834], [9.955, 9.132, 2.699], [5.281, 6.097, 2.085], [2.953, 7.375, 1.463], [4.874, 9.891, 2.45], [8.919, 3.854, 1.045], [6.08, 0.87, 6.918], [6.74, 3.702, 5.919], [7.53, 10.008, 3.004], [4.588, 7.846, 7.608], [8.337, 5.68, 6.249], [2.292, 7.882, 8.948], [2.103, 2.972, 8.754], [3.889, 9.43, 10.353], [10.172, 9.59, 6.215], [1.051, 5.588, 8.479], [4.845, 1.899, 9.014], [4.44, 3.896, 0.172], [2.082, 8.391, 6.546], [0.958, 0.341, 4.255], [6.236, 5.471, 7.924], [9.651, 2.273, 9.662], [8.959, 4.722, 8.86], [5.267, 6.472, 10.179], [3.359, 4.765, 6.854], [7.691, 5.922, 1.191], [9.904, 4.158, 3.349], [3.721, 1.598, 5.909], [9.104, 1.345, 5.376], [3.15, 1.334, 0.047], [0.41, 4.405, 6.432], [6.869, 4.416, 3.384], [0.503, 7.123, 0.167], [4.726, 9.519, 5.595]], "Si": [[4.613, 0.401, 6.532], [8.942, 10.275, 2.092], [0.082, 0.679, 5.701], [3.157, 8.63, 7.795], [1.571, 6.44, 1.223], [6.105, 3.369, 4.44], [1.015, 9.528, 3.163], [6.672, 5.221, 6.445], [1.653, 0.776, 0.539], [8.606, 3.488, 9.83], [4.337, 0.349, 9.553], [0.865, 7.114, 9.031], [3.377, 2.546, 4.65], [6.381, 6.752, 0.952], [0.469, 8.168, 6.458], [8.624, 7.019, 5.175], [6.273, 9.024, 2.554], [5.584, 2.751, 10.227], [3.806, 5.227, 5.363], [1.295, 6.877, 4.059]]}}, "run_times": ["melt and quench on the learned potential PET-MAD-S 1.6 (with VASP's single points, to correct its pressure), 6 runs (99 to 101 atoms): 4,730 to 7,321 s each on 4 vCPUs (AMD EPYC).", "r²SCAN+rVV10 relaxation in VASP, 6 runs (99 to 101 atoms): 180 to 434 s each on 16 vCPUs (AMD EPYC, Intel Xeon).", "r²SCAN response to a field in VASP, 4 runs (99 to 101 atoms): 401 to 999 s each on 16 vCPUs (AMD EPYC, Intel Xeon).", "r²SCAN+rVV10 force constants in VASP, 4 runs (99 to 101 atoms): 348 to 660 s each on 16 vCPUs (AMD EPYC, Intel Xeon).", "r²SCAN+rVV10 elastic constants in VASP, 6 runs (99 to 101 atoms): 532 to 988 s each on 16 vCPUs (AMD EPYC, Intel Xeon).", "HSE06 levels in VASP, 4 runs (99 to 101 atoms): 73 to 127 s each on 16 vCPUs (AMD EPYC, Intel Xeon).", "r²SCAN optical spectrum in VASP, 4 runs (99 to 101 atoms): 470 to 694 s each on 16 vCPUs (AMD EPYC)."]}